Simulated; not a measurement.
{"formula": "Sr5V3O12F", "space_group": "P6_3/m", "property": "refractive index and optical absorption", "method": {"name": "r²SCAN by independent particles, moved to HSE06's gap, without excitons, local fields, phonons or spin–orbit coupling", "program": "dft", "known_error": "In our tests on 54 crystals with direct gaps over 1.2 eV, it missed the refractive index measured below the gap by 3% on average, while Abbe numbers were about a quarter too high, and absorption near the edge was often only half the measured."}, "notes": ["The onsets share the error of HSE06's gap. In our tests on 35 oxides of early transition metals to which it gave over 4 eV, HSE06's gap was always wider than the measured one, mostly an edge of absorption, by 1.0 eV on average.", "Coordinates of k are in the reciprocal axes of the conventional cell.", "The remaining notes are on the crystal's structure and ground state.", "In our tests on thirteen oxides of pentavalent V, the gap in r²SCAN was from 13% narrower than the measured one to 30% wider, and more often wider."], "structure": {"cell": {"a": 10.008, "c": 7.43}, "sites": [["Sr", "4f", "1/3", "2/3", 0.0011], ["Sr", "6h", 0.0097, 0.2494, 0.25], ["V", "6h", 0.3991, 0.3678, 0.25], ["O", "6h", 0.1656, 0.6825, 0.25], ["O", "6h", 0.5297, 0.1268, 0.25], ["O", "12i", 0.0918, 0.3411, 0.5675], ["F", "2a", 0, 0, 0.25]], "relaxed_in": "r²SCAN", "starting_structure": "a calculated one from the Materials Project"}, "values": {"refractive_index_at_long_wavelengths": 1.85, "electronic_permittivity": 3.42, "refractive_index_at_589_nm": 1.89, "refractive_index_at_589_nm_by_polarisation": {"across c": 1.89, "along c": 1.88}, "birefringence_at_long_wavelengths": 0.001, "birefringence_at_589_nm": 0.001, "abbe_number": 34, "onset_of_direct_absorption_at_1_per_μm_eV": 5.69, "onset_above_band_gap_eV": 0.02, "onset_of_direct_absorption_at_10_per_μm_eV": 5.77, "direct_absorption_at_589_nm_per_μm": 0, "efficiency_of_an_ideal_solar_cell_0.5_μm_thick_by_direct_absorption_percent": 0.0}, "measured": ["Measured: refractive index 1.8416 (at 589 nm, least principal value).", "Measured: refractive index 1.8576 (at 589 nm, middle principal value)."], "ground_state": {"method": "r²SCAN", "program": "dft", "energy_above_hull_meV_per_atom": 0, "magnetic_order": "none"}, "notes_on_the_results": {"notes": ["Every transition is moved up by 1.25 eV, which makes the least direct gap 5.69 eV, as in HSE06. The band gap in HSE06 is 5.66 eV, and without phonons nothing is absorbed between the two.", "The transition across r²SCAN's least direct gap, at a point near k = (0.12, 0, 0), is weak: its Kane energy 2|p|²/m is 0.08 eV, as a mean over polarisations (0.12 across c and 0.00 along c). The first transition at that point whose mean Kane energy is 1 eV or more lies 0.22 eV higher. But absorption is strong just above that gap, so the transition across the least direct gap doesn't describe the edge.", "Up to 13 eV, the mean ε₂, smoothed, has 5 peaks, of which the lowest in energy and the most prominent are 5.2 at 6.1 eV, 4.3 at 7.5 eV, 5.0 at 8.4 eV and 5.6 at 9.1 eV."]}, "run_times": {"this_property": ["HSE06 single point with band energies (42 atoms, 12 k-points, bands at 8 k-points): 77 s on 16 vCPUs (AMD EPYC).", "r²SCAN single point with independent-particle optics, 2 runs (42 atoms, 36 k-points): 22 s (1 k-point for the optics, 155 empty bands) and 11 min (213 empty bands) on 16 vCPUs (AMD EPYC).", "Together these used 3.3 vCPU-hours."]}}